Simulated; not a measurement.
{"material": "amorphous In₆₈Sn₂₆W₆ oxide", "nominal_atomic_percent": {"In": 25.0, "O": 63.24, "Sn": 9.56, "W": 2.21}, "how_its_cells_were_made": "The learned potential PET-MAD-S 1.6 cooled 6 melts of about 102 atoms (starting temperature 3200 to 3800 K) at 73 to 230 K/ps, with its pressure corrected to DFT's, to 45% of their starting temperature, and then to 300 K in a few ps. VASP, in r²SCAN+rVV10 without spin, then relaxed each glass's atoms and volume at 0 K. Springs kept the hot anions from pairing. So fast a quench leaves more disorder than a real glass has, and the composition may really crystallise or unmix.", "cell": "Number 4 of 6. One cell's values scatter about the glass's.", "atoms_in_the_cell": {"In": 26, "O": 65, "Sn": 10, "W": 2}, "structure": {"method": "A learned potential's quench, last relaxed in r²SCAN+rVV10 by our DFT code.", "cubic_cell_side_angstrom": 11.027, "positions_angstrom": {"In": [[6.54, 5.46, 2.82], [7.49, 10.4, 3.98], [0.9, 6.74, 3.0], [8.08, 2.05, 0.64], [4.17, 6.92, 1.13], [2.17, 0.97, 2.9], [3.24, 1.34, 10.83], [4.49, 7.68, 4.77], [1.73, 9.28, 5.05], [1.9, 9.43, 0.46], [6.11, 1.46, 8.93], [10.9, 7.77, 7.55], [8.5, 10.37, 9.65], [1.93, 4.49, 1.02], [1.34, 0.14, 8.03], [9.8, 2.0, 3.42], [2.18, 5.6, 5.98], [7.6, 8.02, 7.29], [3.66, 4.0, 3.75], [8.04, 4.78, 9.03], [9.58, 10.44, 6.33], [10.5, 7.31, 10.71], [8.81, 2.41, 7.08], [0.15, 1.78, 0.2], [9.28, 5.13, 5.37], [5.45, 3.83, 0.24]], "O": [[9.93, 3.1, 1.5], [4.67, 1.56, 7.32], [8.77, 8.52, 10.68], [4.74, 10.94, 9.83], [7.43, 3.97, 1.54], [8.98, 5.67, 10.7], [10.67, 0.53, 1.95], [5.65, 8.53, 0.44], [7.03, 3.1, 9.97], [5.84, 7.25, 6.41], [0.24, 6.15, 8.99], [7.28, 6.71, 8.95], [10.95, 9.02, 1.12], [1.45, 0.32, 10.19], [2.29, 0.57, 6.01], [9.38, 9.23, 8.1], [8.0, 6.68, 1.84], [7.83, 0.8, 7.92], [7.33, 5.65, 4.71], [7.05, 0.32, 10.86], [9.71, 3.5, 8.64], [7.83, 1.42, 2.71], [0.95, 3.58, 10.41], [4.23, 2.76, 9.73], [3.87, 1.63, 3.89], [0.38, 4.36, 6.43], [9.35, 6.8, 6.64], [2.48, 4.91, 8.16], [1.86, 4.84, 3.15], [7.76, 4.33, 6.98], [6.58, 9.36, 8.88], [5.81, 10.64, 2.74], [5.81, 5.88, 0.23], [3.77, 9.65, 4.71], [0.5, 9.61, 6.67], [2.98, 9.97, 8.35], [1.29, 10.24, 3.28], [6.2, 0.85, 4.98], [4.24, 7.74, 8.97], [8.62, 9.53, 2.41], [10.79, 8.42, 3.84], [7.9, 9.39, 5.71], [2.85, 3.45, 5.8], [2.88, 5.92, 10.76], [2.21, 7.26, 4.63], [9.66, 11.01, 4.3], [10.1, 5.44, 3.48], [5.11, 9.88, 6.86], [5.72, 3.64, 3.82], [2.03, 2.23, 1.27], [5.24, 4.38, 7.74], [9.3, 2.99, 5.16], [5.15, 6.98, 2.97], [10.68, 1.18, 6.94], [1.72, 2.39, 7.99], [0.16, 5.96, 1.14], [4.22, 5.55, 5.23], [1.2, 8.33, 9.83], [4.02, 4.45, 1.65], [5.25, 1.8, 1.15], [0.81, 2.18, 4.0], [9.48, 1.06, 10.38], [2.41, 7.85, 1.74], [1.93, 7.32, 7.2], [3.43, 10.7, 1.13]], "Sn": [[9.32, 5.07, 1.63], [3.64, 3.25, 7.79], [1.1, 2.36, 5.92], [7.27, 7.23, 10.97], [2.4, 6.81, 9.09], [5.85, 1.74, 3.14], [5.51, 10.49, 0.81], [0.53, 4.17, 8.57], [4.34, 0.38, 5.65], [6.05, 5.24, 6.18]], "W": [[4.72, 9.44, 8.55], [10.37, 9.81, 2.67]]}}, "density": {"method": "The volume that VASP's r²SCAN+rVV10 gave after the learned potential's quench.", "known_error": "It was 4% from the measured density (root mean square) in 45 oxide glasses and dense films.", "g_per_cm3": 6.91}, "thermal_conductivity": {"method": "Calculated by the harmonic theory of Allen and Feldman, in r²SCAN+rVV10 without spin, by our plane-wave PAW DFT code. That relaxed the cell's atoms again at its volume, to 0.003 eV/Å, and found its force constants by perturbation theory, at 500 eV and Γ. They were interpolated to 4×4×4 wavevectors, with the long-ranged forces of the Born charges. A mode's diffusivity sums its couplings to the others by the heat flux, and we gave that sum's delta function a Gaussian's standard deviation of 1 meV, which is four spacings of the lower half of the modes. The modes have Bose–Einstein statistics, and the structure is frozen at every temperature. Anharmonicity, the long free paths of sound waves, any electrons' heat and a film's interfaces are left out.", "known_error": "It usually reads low, and it failed its check on films. For about 55 bulk oxide glasses at room temperature, it gave a median 0.8 of the measured value, and 0.65 to 1.1 for eight in ten. About a quarter of those were measured as diffusivities, which we multiplied by our own heat capacities. For 19 oxide and nitride films the median was 0.8 too, but that range was 0.5 to 1.6, and it predicted the changes between one laboratory's films no better than assuming none. In–Zn and In–Ga–Zn oxides read 0.45 to 0.75, and no oxide of Hf or Zr could be checked. Other temperatures are nearly unchecked, and the cold values can be much lower still, as Si₃N₄'s was at 100 K.", "at_300_k_w_per_m_k": 0.751, "along_x_y_and_z_at_300_k_w_per_m_k": [0.779, 0.742, 0.731], "by_temperature_w_per_m_k": {"100 K": 0.414, "150 K": 0.547, "200 K": 0.641, "250 K": 0.706, "300 K": 0.751, "400 K": 0.805, "500 K": 0.835, "600 K": 0.852}}, "dielectric_response": {"method": "Perturbation theory in r²SCAN+rVV10 by our DFT code, on a shifted 2×2×2 mesh, with the ions' part from the harmonic modes at Γ. One soft mode can dominate that part in a cell.", "known_error": "These weren't themselves checked against measurements. In 356 oxide cells both constants were a median 2% above those of a method in VASP, whose static constant erred by about 25% against measured oxides. That one was 1.6 to 1.8 times too high for five of nine films with much La or Zr, and only 0.4 to 0.6 of the four highest measured constants, those of Nb₂O₅, SrTa₂O₆, LaLuO₃ and a bismuth borate.", "electronic_dielectric_constant": 4.47, "static_dielectric_constant": 15.3, "mean_born_charges_e": {"In": 3.35, "O": -2.15, "Sn": 4.09, "W": 5.9}}, "notes_on_the_results": {"remarks": ["2 of the 6 melts showed Bragg peaks at first, and ended amorphous only when cooled again, faster."]}, "run_times": ["r²SCAN+rVV10 relaxation, perturbation theory with a field and Allen–Feldman sums in our DFT code (103 atoms): 744 s on 16 vCPUs (AMD EPYC)."]}